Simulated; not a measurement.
{"formula": "Co4Ni", "space_group": "Immm", "property": "magnetic moments under pressure", "method": {"name": "r²SCAN, from cells of slightly less and more volume with the shape and atoms relaxed, at 0 K", "program": "dft", "known_error": "In our tests of r²SCAN on three strongly magnetic metals, the net moment's fall with pressure was within 12% of the measured one in two of them, but three times too small in YFe₂, and in 29 crystals whose d ln m/d ln V was 1 or more, another meta-GGA found no magnetic order in half, and typically differed by a factor of two in the rest."}, "notes": ["The remaining notes are on the crystal's structure and ground state.", "r²SCAN puts the magnetic metals Cr, Fe and Co too low in energy beside many of their compounds, so one that has been made can seem unstable, most of all where that element is among its competing phases.", "r²SCAN can give a metal moments that are too large, or that the real one lacks, and can choose the wrong order."], "structure": {"cell": {"a": 2.469, "b": 3.503, "c": 12.396}, "sites": [["Co", "4i", 0, 0, 0.1997], ["Co", "4i", 0, 0, 0.3988], ["Ni", "2a", 0, 0, 0]], "relaxed_in": "r²SCAN", "starting_structure": "a calculated one from the Alexandria database"}, "values": {"log_moment_slope_with_log_volume": 0.52, "hydrostatic_bulk_modulus_GPa": 209}, "ground_state": {"method": "r²SCAN", "program": "dft", "energy_above_hull_meV_per_atom": 28, "magnetic_order": "ferromagnetic"}, "notes_on_the_results": {"notes": ["With 2% less and more volume (steps of 0.02 in ln V), and the shape and atoms relaxed, in the same magnetic order, the pressure changes by +4.37 and −3.97 GPa, which is a bulk modulus of 209 GPa. Each 1% of volume changes a by 0.38%, b by 0.25% and c by 0.37%.", "The integral of the spin density's size, which is 1.86 μB per atom, changes by −1.07% when squeezed and by +1.00% when stretched, so d ln m/d ln V is 0.52. The net moment changes by −0.084 and +0.079 μB per formula unit."]}, "run_times": {"this_property": ["r²SCAN relaxation in a fixed cell, 6 runs (5 atoms, 1,620 k-points, spin-polarised): from 8 s (1 step) to 40 s (3 steps) on 16 vCPUs, summing to 1.9 min."]}}